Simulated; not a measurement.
{"material": "RuZn₃ on diamond(001)", "family": "contacts to diamond", "design": {"semiconductor": "diamond", "face": "(001)", "contact": "RuZn3", "termination": null}, "name": "RuZn₃ on diamond(001)", "semiconductor": "diamond", "semiconductor_face": "(001)", "contact": "RuZn3", "contact_structure": "relaxed from COD 7007706", "contact_space_group": "I4/mmm", "spin": "none, so any magnetic order is left out", "terminating_element": null, "segregated_element": null, "method": "Periodic cells of alternating semiconductor and contact, each with two interfaces and its own orientation of the contact, which takes the strain. The learned potential PET-MAD chose each cell's endings and arrangement. Our DFT code then relaxed all but the semiconductor's middle in r²SCAN (PAW, 480 eV). A barrier joins r²SCAN's Fermi level to the bulk's HSE06 band edges through the electrostatic potential in that middle, with spin–orbit coupling in the valence edge. It and the interface energy are means of the cell's two interfaces. The interface energy is against the bulk semiconductor and the strained contact, whose strain energy is the learned potential's, at the chemical potentials given, which are in the middle of any range that is left free, and against the pure element for any added atoms. That with no reservoir has each cell at the potentials that favour it least, of those that the two crystals allow. A relaxation has settled once its forces are under 0.12 eV/Å and the next step promises under 0.03 eV, or once they are under 0.35 eV/Å and two steps have gained under 0.03 eV.", "check_against_measurements": {"summary": "This method failed its comparison with measurements on such contacts. Against published hole barriers of 38 contacts on bare or terminated diamond, it was 0.62 eV off (root mean square), and 0.31 eV too high on average. The difference between two contacts or terminations was 0.66 eV off, which ties with the 0.67 eV of predicting none. Compounds and interface energies are unchecked. That comparison came before terminated faces were made to keep their order, and a rerun of most of those cases was no better. The calculated gap is 5.30 eV, against a measured 5.47 (as quoted by Baumann and Nemanich, Journal of Applied Physics 83, 2072, 1998). So these values are this method's, and aren't known to be a real contact's.", "properties": {}}, "notes": ["with one cell, the barrier is that of the arrangement found, and another search could give a different one", "every interface is clean and at 0 K; the search lets the outer 3 to 4 Å of each crystal mix, which for a reactive metal can take up most or all of the contact, as that may be only 11 Å thick", "the search is short and can miss the lowest arrangement, and the barriers have no image lowering or band bending", "the k-mesh is shifted to leave out the zone's centre, so states at a band's very edge aren't sampled; a negative barrier means that the Fermi level lies in the band, and its size is rough", "VASP supplied the band edges' small steps from the k-mesh to the true extrema, and the spin–orbit shift"], "caution": "Some of these results are doubtful; see the notes after them.", "electron_barrier_eV": 4.89, "hole_barrier_eV": 0.4, "hse06_band_gap_eV": 5.3, "interface_energy_J_per_m2": 3.95, "interface_energy_with_no_reservoir_J_per_m2": 4.09, "values_are": "means over the cells", "cells_without_a_result": 0, "barrier_standard_error_eV": 0.14, "barrier_standard_error_is": "from the 0.14 eV by which such a contact's cells usually scatter", "chemical_potentials_against_the_elements_eV": {"C": 0.0, "Ru": -0.34, "Zn": -0.11}, "cells": [{"contact_face": "(001)", "contact_strains_percent": [-4.9, -4.9], "area_angstrom2": 25.4, "formula": "C80Ru8Zn28", "electron_barrier_eV": 4.89, "hole_barrier_eV": 0.4, "interface_energy_J_per_m2": 3.95, "k_mesh": [6, 6, 1], "largest_force_eV_per_angstrom": 0.226, "relaxation_settled": true, "thickest_mixed_layer_angstrom": 0.0, "contact_atoms": 36, "contact_atoms_over_3.6_angstrom_from_the_semiconductors": 28, "structure_from_the_learned_potential": {"lattice_angstrom": [[5.035, 0.0, 0.0], [0.0, 5.035, 0.0], [-2.496, 1.319, 36.97]], "species": ["Zn", "Zn", "Ru", "Ru", "Zn", "Zn", "Zn", "Zn", "C", "C", "C", "C", "C", "C", "C", "C", "C", "C", "C", "C", "C", "C", "C", "C", "C", "C", "C", "C", "C", "C", "C", "C", "C", "C", "C", "C", "C", "C", "C", "C", "C", "C", "C", "C", "C", "C", "C", "C", "C", "C", "C", "C", "C", "C", "C", "C", "C", "C", "C", "C", "C", "C", "C", "C", "C", "C", "C", "C", "C", "C", "C", "C", "C", "C", "C", "C", "C", "C", "C", "C", "C", "C", "C", "C", "C", "C", "C", "C", "Zn", "Zn", "Zn", "Zn", "Ru", "Ru", "Zn", "Zn", "Zn", "Zn", "Zn", "Zn", "Zn", "Zn", "Ru", "Ru", "Zn", "Zn", "Zn", "Zn", "Ru", "Ru", "Zn", "Zn", "Zn", "Zn", "Zn", "Zn"], "cartesian_positions_angstrom": [[2.476, 3.792, -11.96], [0.013, 1.17, -11.944], [4.992, 3.682, -11.918], [2.534, 1.28, -11.875], [1.252, 5.024, -9.919], [3.766, 5.02, -9.915], [1.25, 2.477, -9.907], [3.762, 2.469, -9.894], [1.259, 2.961, -7.943], [3.782, 2.959, -7.94], [3.774, 4.57, -7.942], [1.264, 4.574, -7.941], [2.52, 4.942, -7.142], [5.035, 4.934, -7.15], [5.039, 2.601, -7.138], [2.519, 2.606, -7.146], [5.035, 1.244, -6.324], [2.516, 1.257, -6.323], [5.038, 3.774, -6.142], [2.519, 3.772, -6.141], [3.776, 1.258, -5.393], [1.258, 1.254, -5.391], [1.259, 3.774, -5.296], [3.778, 3.772, -5.296], [3.777, 0.003, -4.454], [1.259, 2.509, -4.451], [3.777, 2.508, -4.449], [1.259, 0.001, -4.449], [2.518, 2.518, -3.561], [2.518, 0.0, -3.561], [0.0, 2.518, -3.561], [0.0, 0.0, -3.561], [2.518, 3.777, -2.67], [2.518, 1.259, -2.67], [0.0, 3.777, -2.67], [0.0, 1.259, -2.67], [3.777, 1.259, -1.78], [3.777, 3.777, -1.78], [1.259, 1.259, -1.78], [1.259, 3.777, -1.78], [3.777, 2.518, -0.89], [3.777, 5.036, -0.89], [1.259, 2.518, -0.89], [1.259, 5.036, -0.89], [0.0, 0.0, 0.0], [0.0, 2.518, 0.0], [2.518, 0.0, 0.0], [2.518, 2.518, 0.0], [0.0, 1.259, 0.89], [0.0, 3.777, 0.89], [2.518, 1.259, 0.89], [2.518, 3.777, 0.89], [1.259, 3.777, 1.78], [1.259, 1.259, 1.78], [3.777, 3.777, 1.78], [3.777, 1.259, 1.78], [1.259, 0.0, 2.67], [1.259, 2.518, 2.67], [3.777, 0.0, 2.67], [3.777, 2.518, 2.67], [2.518, 2.518, 3.561], [2.518, 0.0, 3.561], [5.036, 2.518, 3.561], [5.036, 0.0, 3.561], [2.515, 1.245, 4.449], [2.514, 3.79, 4.448], [-0.008, 3.791, 4.448], [-0.008, 1.245, 4.449], [3.771, 3.792, 5.338], [1.252, 3.796, 5.334], [1.253, 1.249, 5.334], [3.77, 1.238, 5.34], [1.253, 2.522, 6.167], [3.776, 2.516, 6.169], [3.774, 5.032, 6.291], [1.259, 5.04, 6.285], [5.034, 2.522, 7.013], [2.513, 2.522, 7.01], [0.0, 5.038, 7.214], [2.516, 5.038, 7.215], [-0.002, 1.361, 8.021], [5.033, 3.681, 8.022], [2.514, 3.684, 8.021], [2.514, 1.359, 8.023], [1.258, 3.328, 8.817], [3.773, 3.327, 8.817], [1.255, 1.72, 8.821], [3.776, 1.718, 8.822], [1.266, 3.81, 10.774], [3.78, 3.804, 10.78], [3.771, 1.253, 10.797], [1.255, 1.261, 10.796], [2.506, 4.992, 12.753], [0.022, 2.6, 12.796], [5.024, 0.076, 12.821], [2.537, 2.481, 12.833], [3.782, 1.284, 14.851], [1.264, 3.804, 14.858], [1.265, 1.283, 14.85], [3.78, 3.804, 14.855], [0.007, 2.544, 16.839], [2.522, 0.018, 16.837], [0.005, 0.026, 16.992], [2.525, 2.535, 16.992], [1.266, 3.799, 18.925], [3.784, 1.281, 18.924], [3.783, 3.798, 18.925], [1.265, 1.281, 18.926], [0.005, 0.026, 20.856], [2.528, 2.534, 20.857], [0.009, 2.543, 21.008], [2.522, 0.018, 21.007], [3.783, 3.8, 22.995], [1.264, 1.286, 22.998], [1.264, 3.8, 22.989], [3.783, 1.285, 22.997]]}, "structure_relaxed_in_r2scan": {"lattice_angstrom": [[5.035, 0.0, 0.0], [0.0, 5.035, 0.0], [-2.511, 1.286, 37.053]], "species": ["Zn", "Zn", "Ru", "Ru", "Zn", "Zn", "Zn", "Zn", "C", "C", "C", "C", "C", "C", "C", "C", "C", "C", "C", "C", "C", "C", "C", "C", "C", "C", "C", "C", "C", "C", "C", "C", "C", "C", "C", "C", "C", "C", "C", "C", "C", "C", "C", "C", "C", "C", "C", "C", "C", "C", "C", "C", "C", "C", "C", "C", "C", "C", "C", "C", "C", "C", "C", "C", "C", "C", "C", "C", "C", "C", "C", "C", "C", "C", "C", "C", "C", "C", "C", "C", "C", "C", "C", "C", "C", "C", "C", "C", "Zn", "Zn", "Zn", "Zn", "Ru", "Ru", "Zn", "Zn", "Zn", "Zn", "Zn", "Zn", "Zn", "Zn", "Ru", "Ru", "Zn", "Zn", "Zn", "Zn", "Ru", "Ru", "Zn", "Zn", "Zn", "Zn", "Zn", "Zn"], "cartesian_positions_angstrom": [[2.514, 3.76, -11.98], [-0.004, 1.251, -11.98], [5.032, 3.768, -11.939], [2.514, 1.242, -11.899], [1.252, 5.048, -9.907], [3.781, 5.041, -9.911], [1.25, 2.493, -9.908], [3.775, 2.484, -9.904], [1.254, 2.975, -7.932], [3.773, 2.974, -7.93], [3.774, 4.582, -7.93], [1.257, 4.583, -7.929], [2.516, 4.953, -7.142], [5.033, 4.952, -7.141], [5.032, 2.605, -7.139], [2.512, 2.606, -7.143], [5.037, 1.26, -6.323], [2.521, 1.262, -6.327], [5.035, 3.78, -6.141], [2.517, 3.779, -6.141], [3.777, 1.26, -5.394], [1.263, 1.259, -5.396], [1.259, 3.778, -5.295], [3.775, 3.777, -5.296], [3.777, 0.008, -4.451], [1.259, 2.511, -4.452], [3.777, 2.512, -4.451], [1.259, 0.009, -4.451], [2.518, 2.518, -3.561], [2.518, 0.0, -3.561], [0.0, 2.518, -3.561], [0.0, 0.0, -3.561], [2.518, 3.777, -2.67], [2.518, 1.259, -2.67], [0.0, 3.777, -2.67], [0.0, 1.259, -2.67], [3.777, 1.259, -1.78], [3.777, 3.777, -1.78], [1.259, 1.259, -1.78], [1.259, 3.777, -1.78], [3.777, 2.518, -0.89], [3.777, 5.036, -0.89], [1.259, 2.518, -0.89], [1.259, 5.036, -0.89], [0.0, 0.0, 0.0], [0.0, 2.518, 0.0], [2.518, 0.0, 0.0], [2.518, 2.518, 0.0], [0.0, 1.259, 0.89], [0.0, 3.777, 0.89], [2.518, 1.259, 0.89], [2.518, 3.777, 0.89], [1.259, 3.777, 1.78], [1.259, 1.259, 1.78], [3.777, 3.777, 1.78], [3.777, 1.259, 1.78], [1.259, 0.0, 2.67], [1.259, 2.518, 2.67], [3.777, 0.0, 2.67], [3.777, 2.518, 2.67], [2.518, 2.518, 3.561], [2.518, 0.0, 3.561], [5.036, 2.518, 3.561], [5.036, 0.0, 3.561], [2.522, 1.245, 4.452], [2.522, 3.791, 4.451], [-0.001, 3.791, 4.451], [-0.001, 1.244, 4.452], [3.778, 3.798, 5.345], [1.26, 3.786, 5.336], [1.26, 1.236, 5.338], [3.778, 1.246, 5.345], [1.263, 2.512, 6.171], [3.779, 2.522, 6.178], [3.779, 5.04, 6.299], [1.262, 5.028, 6.288], [5.041, 2.514, 7.02], [2.519, 2.514, 7.02], [0.007, 5.032, 7.222], [2.516, 5.032, 7.222], [-0.0, 1.347, 8.027], [5.036, 3.683, 8.027], [2.519, 3.684, 8.028], [2.52, 1.345, 8.03], [1.26, 3.319, 8.818], [3.777, 3.32, 8.82], [1.26, 1.712, 8.816], [3.778, 1.715, 8.819], [1.26, 3.81, 10.792], [3.787, 3.798, 10.796], [3.778, 1.242, 10.795], [1.249, 1.255, 10.798], [2.519, 5.051, 12.786], [0.002, 2.524, 12.825], [5.037, 0.005, 12.866], [2.52, 2.533, 12.864], [3.779, 1.272, 14.897], [1.26, 3.789, 14.896], [1.261, 1.271, 14.894], [3.778, 3.79, 14.894], [0.003, 2.531, 16.855], [2.519, 0.013, 16.852], [0.002, 0.013, 17.051], [2.521, 2.53, 17.051], [1.262, 3.79, 18.969], [3.78, 1.272, 18.969], [3.779, 3.79, 18.969], [1.262, 1.272, 18.969], [0.002, 0.013, 20.887], [2.522, 2.532, 20.887], [0.004, 2.531, 21.084], [2.52, 0.014, 21.082], [3.78, 3.791, 23.045], [1.262, 1.274, 23.045], [1.262, 3.792, 23.042], [3.779, 1.274, 23.041]]}}], "notes_on_the_results": {"notes": ["at hole barriers under 0.59 eV the Fermi level is inside r²SCAN's own valence band, whose holes may hold the barrier up", "the search could add or remove atoms at the chemical potentials given, as if from a reservoir, and the interface energy includes what that gained; had the two crystals been their only source, with pure elements left over, the same cells would give 4.09 J/m², or less if those elements reacted in turn"]}, "run_times": ["structure search with the learned potential PET-MAD, 3 runs (116 to 261 atoms): 568 to 1,577 s each on 16 vCPUs (Intel Xeon).", "r²SCAN relaxation in our DFT code (116 atoms): 465 s on 16 vCPUs (Intel Xeon).", "r²SCAN single point in our DFT code (116 atoms): 493 s on 16 vCPUs (Intel Xeon)."]}